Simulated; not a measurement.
{"formula": "RhPd5Zn6", "space_group": "Cmmm", "property": "Bader charges", "method": {"name": "r²SCAN, with Bader's analysis of the density", "program": "our DFT code", "known_error": "In our tests on over 100 crystals, our DFT code's and VASP's mean charges of an element differed by 0.01 e in the median, and by about 0.3 e at most, in perchlorates, where our DFT code's match a calculation with all the electrons."}, "notes": ["A Bader charge is not an oxidation state: in a salt it's usually smaller, and in an alloy it also counts how the atoms share the space.", "Our own script averages the atoms' charges, and gives any maximum of the density on a bond between two like atoms of a non-metal or metalloid to those atoms.", "Electrons between the atoms, as in an electride, count as an atom's unless the density has a maximum there."], "values": {"mean_charges_e": {"Rh": -0.54, "Pd": -0.46, "Zn": 0.48}, "mean_basin_volumes_Å3": {"Rh": 16.7, "Pd": 16.5, "Zn": 11.0}}, "structure": {"cell": {"a": 4.203, "b": 12.606, "c": 6.241}, "sites": [["Rh", "2a", 0, 0, 0], ["Pd", "2d", 0, 0, 0.5], ["Pd", "4i", 0, 0.3322, 0], ["Pd", "4j", 0, 0.3323, 0.5], ["Zn", "4l", 0, 0.5, 0.2456], ["Zn", "8n", 0, 0.165, 0.2478]], "relaxed_in": "r²SCAN", "starting_structure": "a calculated one from the Alexandria database"}, "ground_state": {"method": "r²SCAN", "program": "our DFT code", "energy_above_hull_meV_per_atom": 1, "magnetic_order": "none"}, "run_times": {"this_property": ["Our DFT code, r²SCAN single point with Bader charges (12 atoms, 540 k-points): 43 s on 4 vCPUs (AMD EPYC)."]}}